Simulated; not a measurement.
{"formula": "CaHgSn", "space_group": "P6_3mc", "property": "orbital make-up of the electronic states", "method": {"name": "r²SCAN, with Löwdin's projections of the states", "program": "our DFT code", "known_error": "In our tests on 61 crystals, our DFT code and VASP agreed within 0.05 eV on a centre and 1 point on a share nine times in ten, but another choice of orbitals often changes a share by 10 to 60% of itself, and typically moves a centre by 0.1 eV, or by 0.3 for an early metal's d and 0.7 for a metal's p."}, "notes": ["Our DFT code projects the states on free atoms' orbitals, made orthogonal by Löwdin's method, and our own script averages over energy, so counts and shares are approximate.", "A shell's centre is the mean energy of the middle 80% of its filled states, over all its element's atoms, and its marks are the means around their 10% and 90% points. Its count includes its share of the bonds, so a formally empty shell has one too.", "Energies are from the Fermi level, and states are counted down to −17 eV. A shell may have gaps between its marks, so its centre is a mean and needn't be a level. Weight in a distant band can pull a mark far out, and the centre too.", "Densities of states are of both spins, and are converged to about 5%, except beside narrow peaks and in dips. Those at the Fermi level are averaged over about 0.1 eV, so beside a steep edge they take in its tail.", "The rest of the states lies in shells that aren't named, such as most elements' outer s, or in no orbital, as between the atoms. Most metals' empty p shells aren't projected on, so their neighbours' counts and shares take in part of that weight.", "The empty d shell of Ca is projected on for the shares, and not for the counts.", "The d shell of Ca is wide enough to take in part of the neighbours' states, so its weight at the Fermi level can be too high.", "These states are calculated without spin–orbit coupling, which would split Hg 5d and Sn 5p."], "values": {"filled_shells": {"Hg 5d": {"electrons_per_atom": 9.9, "centre_eV": -8.36, "lower_mark_eV": -8.9, "upper_mark_eV": -7.9}, "Sn 5s": {"electrons_per_atom": 1.7, "centre_eV": -8.0, "lower_mark_eV": -9.7, "upper_mark_eV": -4.3}, "Sn 5p": {"electrons_per_atom": 4.0, "centre_eV": -2.76, "lower_mark_eV": -6.6, "upper_mark_eV": -1.3}}, "states_at_the_fermi_level_per_eV_per_atom": 0.12, "mean_states_per_eV_per_atom_in_ranges_from_the_fermi_level": {"−1.5 to 0 eV": 0.2, "−0.3 to 0 eV": 0.055, "0 to 0.3 eV": 0.23, "0 to 1.5 eV": 0.54}, "shares_at_the_fermi_level_percent": {"Ca 3d": 30, "Sn 5p": 29, "Sn 5s": 5, "Hg 5d": 3, "the rest": 34}, "states_at_the_fermi_level_per_eV_per_atom_of_its_element": {"Ca 3d": 0.1, "Hg 5d": 0.01, "Sn 5s": 0.016, "Sn 5p": 0.099}}, "structure": {"cell": {"a": 4.834, "c": 7.809}, "sites": [["Ca", "2a", 0, 0, 0], ["Hg", "2b", "1/3", "2/3", 0.1854], ["Sn", "2b", "1/3", "2/3", 0.7873]], "relaxed_in": "r²SCAN", "starting_structure": "a calculated one from the Materials Project"}, "ground_state": {"method": "r²SCAN", "program": "our DFT code", "energy_above_hull_meV_per_atom": 0, "magnetic_order": "none"}, "notes_on_the_results": {"notes": ["Within 1.5 eV of the Fermi level the density of states, per eV and atom and averaged over about 0.1 eV, is highest (0.88) at +0.75 eV. Within 1.5 eV of the Fermi level it is lowest (0.052) at −0.15 eV."]}, "run_times": {"this_property": ["Our DFT code, r²SCAN single point with density of states, 2 runs (6 atoms, 405 k-points, 2,304-point k-mesh for the density of states): 46 to 49 s each on 4 vCPUs (AMD EPYC).", "Of these, the runs added for the analysis of the shells (methods run: r²SCAN) used 3.1 vCPU-minutes.", "Of these, the runs added for the analysis of the Fermi level (methods run: r²SCAN) used 3.3 vCPU-minutes.", "A calculation may also rest on runs that weren't added for it."]}}